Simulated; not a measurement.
{"formula": "Ca2RhPtN", "space_group": "P4/mmm", "property": "relaxed structure and formation energy", "method": {"name": "r²SCAN", "program": "our DFT code", "known_error": "On compounds other than oxides and halides in our tests, it missed measured formation enthalpies by 0.06 eV per atom and volumes by 1.6% on average. Its competing phases and elements may have used any of our builds. Put on one zero, their energies agreed within 0.13 meV per atom in nine of ten, but about one magnetic run in fifty ended in another state."}, "notes": ["A learned potential took the relaxation's first steps, and DFT finished it. No distortion of lower symmetry was looked for, except any that an order of spins or orbitals brings, so the crystal may be unstable against one.", "The values with spin–orbit coupling rest on a further run, with no atom moved. All the others leave it out. In our tests on six compounds, our DFT code and VASP differed by 0.01 eV per atom on average in the coupling's effect on the formation energy.", "The hull is built from a list of measured and predicted phases of these elements, in the same method. Most of those were relaxed by a learned potential and then loosely by DFT, which in a few left the potential's cell as it was.", "In our tests the cohesive energies of 22 transition metals missed by 0.4 eV per atom on average, and a compound carries its elements' errors in proportion.", "The states at the Fermi level are averaged over about 0.1 eV.", "The formation energy is relative to fcc Ca, fcc Rh, fcc Pt and N₂ molecules.", "Our list of phases has no other structure of this formula, so none was compared."], "structure": {"cell": {"a": 4.958, "c": 3.722}, "sites": [["Ca", "2e", 0, 0.5, 0.5], ["Rh", "1a", 0, 0, 0], ["Pt", "1c", 0.5, 0.5, 0], ["N", "1b", 0, 0, 0.5]], "relaxed_in": "r²SCAN", "before_relaxation": {"source": "a calculated one from the Alexandria database", "space_group": "P4/mmm", "cell": {"a": 5.002, "c": 3.765}, "sites": [["Ca", "2e", 0, 0.5, 0.5], ["Rh", "1a", 0, 0, 0], ["Pt", "1c", 0.5, 0.5, 0], ["N", "1b", 0, 0, 0.5]]}}, "values": {"formation_energy_eV_per_atom": -0.762, "energy_above_hull_meV_per_atom": 86, "cohesive_energy_eV_per_atom": 4.78, "band_gap_eV": 0.0, "states_at_fermi_level_per_eV_per_atom": 0.42, "unenhanced_sommerfeld_coefficient_mJ_per_K2_per_mol_of_atoms": 1.0, "density_g_per_cm3": 7.12, "volume_Å3_per_atom": 18.3, "magnetic_order": "none", "formation_energy_with_spin_orbit_eV_per_atom": -0.73, "band_gap_with_spin_orbit_eV": 0.0, "states_at_fermi_level_with_spin_orbit_per_eV_per_atom": 0.43, "dimensions_of_bonding": 3, "is_polar": false, "nearest_neighbours_Å": {"Rh–N": 1.86, "Ca–N": 2.48, "Ca–Pt": 3.1}, "neighbours": {"Ca": "2 N at 2.48 Å (180° apart), 4 Rh at 3.10 Å and 4 Pt at 3.10 Å", "Rh": "2 N at 1.86 Å (180° apart), 8 Ca at 3.10 Å and 4 Pt at 3.51 Å", "Pt": "8 Ca at 3.10 Å and 4 Rh at 3.51 Å", "N": "2 Rh at 1.86 Å (180° apart) and 4 Ca at 2.48 Å [NRh₂Ca₄ octahedron]"}, "shortest_distances_of_other_pairs_Å": {"Ca–Ca": 3.51, "Rh–Rh": 3.72, "Pt–Pt": 3.72}, "lowest_mixture_of_other_formulas": [{"formula": "CaRhN", "space_group": "P4_2/mmc", "share_of_atoms": 0.3, "formation_energy_eV_per_atom": -0.718, "structure_is_from": "Alexandria"}, {"formula": "Ca2RhPt3", "space_group": "R-3m", "share_of_atoms": 0.3, "formation_energy_eV_per_atom": -0.92, "structure_is_by_analogy": true}, {"formula": "Ca3N2", "space_group": "Ia-3", "share_of_atoms": 0.25, "formation_energy_eV_per_atom": -0.953, "structure_is_from": "the Materials Project"}, {"formula": "CaRhPt", "space_group": "Imma", "share_of_atoms": 0.15, "formation_energy_eV_per_atom": -0.786, "structure_is_from": "Alexandria"}], "energy_above_that_mixture_meV_per_atom": 86}, "notes_on_the_results": {"notes": ["No lower state came from starting with parallel or opposed spins."]}, "run_times": {"relaxation_and_ground_state": ["The learned potential PET-MAD, first guess at the structure, which DFT may not use (5 atoms): 15 s on 4 vCPUs (AMD EPYC).", "Our DFT code, r²SCAN single point, 12 runs: from 7 s (5 atoms, 350 k-points, light settings) to 57 s (10 atoms, 192 k-points, spin-polarised, light settings) on 4 vCPUs, summing to 4.1 min.", "Our DFT code, r²SCAN relaxation, 2 runs (5 atoms, 5 steps): 14 s (432 k-points) and 20 s (882 k-points) on 4 vCPUs (AMD EPYC).", "Our DFT code, r²SCAN single point with band energies (5 atoms, 448 k-points, bands at 228 k-points): 33 s on 4 vCPUs (Intel Xeon).", "Our DFT code, r²SCAN single point with density of states (5 atoms, 250 k-points, 2,000-point k-mesh for the density of states): 15 s on 4 vCPUs (AMD EPYC).", "Our DFT code, r²SCAN+SOC single point with density of states (5 atoms, 250 k-points, 2,000-point k-mesh for the density of states): 15 s on 16 vCPUs (AMD EPYC).", "Together these used 27 vCPU-minutes."]}}